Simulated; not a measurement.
{"formula": "CsK2Ga9", "space_group": "I-4m2", "property": "orbital make-up of the electronic states", "method": {"name": "r²SCAN, with Löwdin's projections of the states", "program": "our DFT code", "known_error": "In our tests on 61 crystals, our DFT code and VASP agreed within 0.05 eV on a centre and 1 point on a share nine times in ten, but another choice of orbitals often changes a share by 10 to 60% of itself, and typically moves a centre by 0.1 eV, or by 0.3 for an early metal's d and 0.7 for a metal's p."}, "notes": ["Our DFT code projects the states on free atoms' orbitals, made orthogonal by Löwdin's method, and our own script averages over energy, so counts and shares are approximate.", "A shell's centre is the mean energy of the middle 80% of its filled states, over all its element's atoms, and its marks are the means around their 10% and 90% points. Its count includes its share of the bonds, so a formally empty shell has one too.", "Energies are from the valence-band top, and states are counted down to −17 eV. A shell may have gaps between its marks, so its centre is a mean and needn't be a level. Weight in a distant band can pull a mark far out, and the centre too.", "The shares of the highest filled and the lowest empty state are means over any states that are degenerate with them. Those within 0.3 eV can differ, since a flatter band nearby can outweigh that state.", "The rest of the states lies in shells that aren't named, such as most elements' outer s, or in no orbital, as between the atoms. Most metals' empty p shells aren't projected on, so their neighbours' counts and shares take in part of that weight.", "The empty d shell of Cs isn't projected on, so the other atoms' shares take in part of that weight.", "These states are calculated without spin–orbit coupling, which would split Cs 5p."], "caution": "The crystal's structure or ground state is in some doubt; see the notes after the results.", "values": {"filled_shells": {"Cs 5p": {"electrons_per_atom": 5.9, "centre_eV": -10.04, "lower_mark_eV": -10.4, "upper_mark_eV": -8.8}, "K 3p": {"electrons_per_atom": 6.0, "centre_eV": -15.71, "lower_mark_eV": -15.8, "upper_mark_eV": -15.6}, "Ga 4s": {"electrons_per_atom": 1.1, "centre_eV": -6.32, "lower_mark_eV": -10.0, "upper_mark_eV": -2.7}, "Ga 4p": {"electrons_per_atom": 2.2, "centre_eV": -3.14, "lower_mark_eV": -8.4, "upper_mark_eV": -0.8}}, "shares_within_0.3_eV_of_the_valence_band_top_percent": {"Ga 4p": 85, "Ga 4s": 11, "the rest": 4}, "shares_within_0.3_eV_of_the_conduction_band_bottom_percent": {"Ga 4p": 71, "Ga 4s": 15, "the rest": 14}, "shares_of_the_highest_filled_state_percent": {"Ga 4p": 92, "Ga 4s": 4, "the rest": 3}, "shares_of_the_lowest_empty_state_percent": {"Ga 4p": 80, "Ga 4s": 7, "the rest": 14}}, "structure": {"cell": {"a": 6.239, "c": 15.131}, "sites": [["Cs", "2a", 0, 0, 0], ["K", "4f", 0, 0.5, 0.1271], ["Ga", "2b", 0, 0, 0.5], ["Ga", "8i", 0.2064, 0, 0.2239], ["Ga", "8i", 0.3047, 0, 0.39]], "relaxed_in": "r²SCAN", "starting_structure": "a calculated one from the Open Quantum Materials Database"}, "ground_state": {"method": "r²SCAN", "program": "our DFT code", "energy_above_hull_meV_per_atom": 10, "magnetic_order": "none"}, "notes_on_the_results": {"notes": ["The highest energy at which Cs 5p holds most of the states is −9.63 eV, with no empty range between that and the next filled states. The highest energy at which K 3p holds most of the states is −15.63 eV, with no empty range between that and the next filled states.", "The remaining notes are on the crystal's structure and ground state.", "In r²SCAN, a gap as narrow as this crystal's is often half the real one, or less."]}, "run_times": {"this_property": ["Our DFT code, r²SCAN single point with density of states (12 atoms, 5×5×5 k-mesh, 10×10×10 k-mesh for the density of states): 29 s on 16 vCPUs (AMD EPYC)."]}}